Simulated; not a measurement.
{"formula": "BaSrY4O8", "space_group": "Pmc2_1", "property": "second-order optical susceptibility", "method": {"name": "r²SCAN perturbation theory to third order, for the electrons at low frequency with the ions held", "program": "The DFT code, with our own scripts for the figures over directions", "known_error": "In our tests on 17 crystals with gaps over 1.5 eV in r²SCAN, a main entry was typically 15% from the one measured with infrared light and at worst 3 times it, in NaNO₂, and small entries were far rougher."}, "notes": ["The response has local fields but no excitons, and keeps r²SCAN's own gap, which is about 4.0 eV on its k-mesh, though a mesh can miss the band edges.", "d is half of χ⁽²⁾, in Voigt's notation with x, y and z along a, b and c. Symmetry, and Kleinman's at low frequency, gives the entries that aren't listed, and all change sign in the inverted crystal.", "A powder's d is Kurtz and Perry's root mean square over orientations, which ignores phase matching. The largest d is a size, without its sign.", "Miller's ratio is the powder's d over the cube of the mean linear susceptibility.", "The remaining notes are on the crystal's structure and ground state.", "The gap in r²SCAN is typically 20 to 30% too narrow, by our tests."], "values": {"powder_d_pm_per_V": 0.07, "largest_d_with_pump_and_harmonic_polarised_alike_pm_per_V": 0.16, "light_polarised_for_that_d": "along c", "d_pm_per_V": {"d33": 0.16, "d32": -0.06, "d31": -0.03}, "refractive_indices_for_light_polarised": {"along a": 2.002, "along b": 1.979, "along c": 1.964}, "miller_ratio_pm_per_V": 0.003}, "structure": {"cell": {"a": 3.432, "b": 12.039, "c": 10.248}, "sites": [["Ba", "2a", 0, 0.1, 0], ["Sr", "2b", 0.5, 0.3987, 0.4934], ["Y", "2a", 0, 0.1428, 0.6709], ["Y", "2a", 0, 0.3628, 0.17], ["Y", "2b", 0.5, 0.1438, 0.3256], ["Y", "2b", 0.5, 0.3658, 0.8209], ["O", "2a", 0, 0.0337, 0.2654], ["O", "2a", 0, 0.2732, 0.3703], ["O", "2a", 0, 0.3304, 0.67], ["O", "2a", 0, 0.4233, 0.9573], ["O", "2b", 0.5, 0.0893, 0.5372], ["O", "2b", 0.5, 0.1793, 0.8165], ["O", "2b", 0.5, 0.2345, 0.129], ["O", "2b", 0.5, 0.4663, 0.2315]], "relaxed_in": "r²SCAN", "starting_structure": "a calculated one from the Materials Project"}, "ground_state": {"method": "r²SCAN", "program": "dft", "energy_above_hull_meV_per_atom": 4, "magnetic_order": "none"}, "run_times": {"this_property": ["r²SCAN DFPT Raman tensors and χ⁽²⁾ with their ground state (28 atoms, 20 k-points, 42-point k-mesh for the density and further k-points of its own for the field's response): 9.0 min on 16 vCPUs (Intel Xeon)."]}}